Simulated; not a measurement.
{"material": "Sn(100) on HfSi(111) (FeB structure)", "family": "metal films on silicides and a germanide", "design": {"metal": "Sn(100)", "substrate": "HfSi(111)"}, "interface": "Sn(100) on HfSi(111) (FeB structure)", "metal_structure": "β-tin", "model": "A clean film on a clean face, at 0 K. It is strained to a common cell with at least six of its atoms to a layer, and never to a smaller one or a multiple of that, even where the two lattices match, so it usually meets the face at many different sites. The work of adhesion is the work to part them, or twice the metal's surface energy if that is less. The contact angle follows from it by the Young–Dupré equation.", "method": "r²SCAN+rVV10 with PAW at 450 eV, in the DFT code. The learned potential PET-MAD searched for the face's reconstruction and the film's placing, and DFT relaxed the lowest that it found, with the ceramic's lower half held and the film's outer layers rigid. There is no dipole correction. Each material's crystal and surface energy, and an insulator's band edges, were calculated once beforehand, and aren't among this design's timed runs.", "check_against_measurements": {"summary": "No measurement of wetting was found for these crystals, so the values are unchecked. On insulating oxides and halides, the same method's changes were 0.73 J/m² off, against 0.84 for predicting none.", "properties": {}}, "caution": "Some of these results are doubtful; see the notes after them.", "work_of_adhesion_J_per_m2": 1.19, "work_to_part_J_per_m2": 1.62, "work_to_part_before_sides_relax_J_per_m2": 2.11, "work_to_part_by_PET_MAD_J_per_m2": 1.33, "given_back_as_sides_relax_J_per_m2": {"film": 0.39, "ceramic": 0.1}, "contact_angle_degrees": 0, "metal_surface_energy_J_per_m2": 0.59, "ceramic_surface_energy_mean_of_both_faces_J_per_m2": 2.16, "first_layer_above_highest_ceramic_atom_angstrom": 1.67, "first_layer_to_nearest_ceramic_atom": {"Sn–Si": {"least_angstrom": 2.66, "mean_angstrom": 3.0, "film_atoms": 16, "film_atoms_near_the_least": 9, "near_means_within_angstrom": 0.35}, "Sn–Hf": {"least_angstrom": 2.94, "mean_angstrom": 3.18, "film_atoms": 16, "film_atoms_near_the_least": 12, "near_means_within_angstrom": 0.35}}, "in_the_top_angstrom_of_a_cell_of_the_bare_face": "2 Si and 1 Hf", "area_angstrom2": 144.7, "film_principal_strains": [0.0042, -0.0269], "angle_as_laid_between_film_shortest_in_plane_bond_and_face_shortest_repeat_degrees": 58.8, "k_mesh": [3, 2, 1], "crystals": ["HfSi is indexed in Pnma, with a = 6.851 Å, b = 3.763 Å, c = 5.215 Å, as DFT relaxed it. It started from the Crystallography Open Database's entry 1538648, which PET-MAD relaxed first."], "structure_relaxed_by_PET_MAD": {"cell_angstrom": [[-6.005, -6.171, 0.0], [11.44, -12.342, 0.0], [0.0, 0.0, 29.67]], "elements": ["Si", "Si", "Si", "Hf", "Hf", "Hf", "Si", "Si", "Si", "Hf", "Hf", "Hf", "Hf", "Hf", "Hf", "Si", "Si", "Si", "Hf", "Hf", "Hf", "Si", "Si", "Si", "Si", "Si", "Si", "Hf", "Hf", "Hf", "Si", "Si", "Si", "Hf", "Hf", "Hf", "Hf", "Hf", "Hf", "Si", "Si", "Si", "Hf", "Hf", "Hf", "Si", "Si", "Si", "Si", "Si", "Si", "Hf", "Hf", "Hf", "Si", "Si", "Si", "Hf", "Hf", "Hf", "Hf", "Hf", "Hf", "Si", "Si", "Si", "Hf", "Hf", "Hf", "Si", "Si", "Si", "Sn", "Sn", "Sn", "Sn", "Sn", "Sn", "Sn", "Sn", "Sn", "Sn", "Sn", "Sn", "Sn", "Sn", "Sn", "Sn", "Sn", "Sn", "Sn", "Sn", "Sn", "Sn", "Sn", "Sn", "Sn", "Sn", "Sn", "Sn", "Sn", "Sn", "Sn", "Sn", "Sn", "Sn", "Sn", "Sn", "Sn", "Sn", "Sn", "Sn", "Sn", "Sn", "Sn", "Sn", "Sn", "Sn", "Sn", "Sn", "Sn", "Sn", "Sn", "Sn", "Sn", "Sn", "Sn", "Sn", "Sn", "Sn", "Sn", "Sn", "Sn", "Sn", "Sn", "Sn"], "positions_angstrom": [[0.129, -6.635, 5.5], [9.757, -12.806, 5.5], [1.94, -12.806, 5.5], [-2.4, -6.134, 6.208], [7.229, -12.305, 6.208], [5.417, -6.134, 6.208], [3.246, -4.64, 6.098], [6.87, -16.982, 6.098], [5.058, -10.811, 6.098], [-0.644, -8.987, 6.578], [-2.455, -2.816, 6.578], [7.173, -8.987, 6.578], [2.41, -10.435, 6.808], [0.598, -4.265, 6.808], [4.222, -16.606, 6.808], [-3.293, -8.578, 6.83], [6.336, -14.749, 6.83], [4.524, -8.578, 6.83], [0.514, -0.835, 7.178], [4.138, -13.176, 7.178], [2.326, -7.006, 7.178], [-0.227, -6.695, 7.841], [9.402, -12.865, 7.841], [1.585, -12.865, 7.841], [0.206, -10.888, 8.232], [-1.606, -4.717, 8.232], [8.023, -10.888, 8.232], [3.603, -4.425, 8.848], [-4.214, -4.425, 8.848], [5.415, -10.596, 8.848], [1.386, -2.893, 8.978], [5.009, -15.235, 8.978], [3.197, -9.064, 8.978], [-2.412, -7.248, 9.264], [7.216, -13.418, 9.264], [5.404, -7.248, 9.264], [0.617, -8.587, 9.566], [-1.202, -2.431, 9.559], [2.428, -14.769, 9.561], [-5.02, -6.836, 9.823], [4.61, -13.002, 9.828], [2.809, -6.825, 9.828], [2.422, -11.44, 9.98], [0.614, -5.269, 9.977], [10.236, -11.446, 9.969], [-0.184, -11.096, 10.601], [-1.985, -4.963, 10.61], [7.643, -11.113, 10.614], [-1.584, -9.148, 11.002], [8.041, -15.352, 10.981], [6.243, -9.159, 10.974], [1.832, -2.68, 11.638], [5.442, -15.007, 11.656], [3.648, -8.854, 11.644], [1.471, -7.248, 11.843], [-0.37, -1.141, 11.863], [3.248, -13.457, 11.854], [3.604, -5.462, 12.019], [-4.214, -5.512, 11.993], [5.418, -11.672, 12.001], [-1.14, -6.856, 12.381], [8.48, -13.053, 12.283], [0.641, -13.005, 12.306], [2.817, -11.23, 12.746], [1.024, -5.044, 12.731], [4.655, -17.414, 12.675], [0.64, -9.642, 12.711], [-1.206, -3.571, 12.747], [8.432, -9.703, 12.768], [-1.954, -9.351, 13.369], [7.597, -15.606, 13.309], [5.83, -9.363, 13.293], [-3.526, -11.47, 15.315], [4.348, -7.336, 14.191], [2.599, -9.327, 15.154], [4.2, -15.09, 15.234], [3.924, -11.877, 15.293], [9.24, -11.745, 15.081], [9.034, -14.613, 15.334], [-1.676, -5.431, 15.17], [0.619, -3.069, 15.224], [0.413, -7.438, 15.112], [-0.263, -11.062, 15.121], [6.553, -10.484, 15.648], [1.505, -13.739, 15.097], [6.316, -13.405, 14.291], [6.323, -17.303, 15.199], [7.885, -19.709, 14.214], [0.651, -2.076, 18.091], [0.6, -5.126, 18.486], [0.425, -8.191, 18.042], [6.419, -8.158, 17.998], [0.436, -11.232, 18.215], [6.332, -11.366, 18.51], [6.255, -14.394, 18.416], [6.22, -17.568, 18.275], [-2.448, -8.714, 18.383], [3.499, -5.627, 18.218], [3.412, -8.696, 18.197], [3.353, -14.897, 18.24], [3.393, -11.812, 18.333], [9.268, -11.77, 18.294], [9.155, -14.862, 18.329], [-2.285, -5.58, 18.129], [-2.43, -9.52, 21.237], [3.504, -6.434, 21.237], [3.432, -9.52, 21.237], [3.29, -15.691, 21.237], [3.361, -12.605, 21.237], [9.224, -12.605, 21.237], [9.152, -15.691, 21.237], [-2.359, -6.434, 21.237], [0.626, -4.12, 21.237], [0.554, -7.206, 21.237], [0.483, -10.291, 21.237], [6.346, -10.291, 21.237], [0.412, -13.377, 21.237], [6.275, -13.377, 21.237], [6.203, -16.462, 21.237], [6.132, -19.547, 21.237], [0.679, -1.806, 24.17], [0.608, -4.892, 24.17], [0.537, -7.977, 24.17], [6.399, -7.977, 24.17], [0.465, -11.062, 24.17], [6.328, -11.062, 24.17], [6.257, -14.148, 24.17], [6.186, -17.233, 24.17], [-2.413, -8.748, 24.17], [3.521, -5.663, 24.17], [3.45, -8.748, 24.17], [3.308, -14.919, 24.17], [3.379, -11.834, 24.17], [9.242, -11.834, 24.17], [9.17, -14.919, 24.17], [-2.341, -5.663, 24.17]]}, "structure_relaxed_by_DFT": {"cell_angstrom": [[-6.005, -6.171, 0.0], [11.44, -12.342, 0.0], [0.0, 0.0, 29.67]], "elements": ["Si", "Si", "Si", "Hf", "Hf", "Hf", "Si", "Si", "Si", "Hf", "Hf", "Hf", "Hf", "Hf", "Hf", "Si", "Si", "Si", "Hf", "Hf", "Hf", "Si", "Si", "Si", "Si", "Si", "Si", "Hf", "Hf", "Hf", "Si", "Si", "Si", "Hf", "Hf", "Hf", "Hf", "Hf", "Hf", "Si", "Si", "Si", "Hf", "Hf", "Hf", "Si", "Si", "Si", "Si", "Si", "Si", "Hf", "Hf", "Hf", "Si", "Si", "Si", "Hf", "Hf", "Hf", "Hf", "Hf", "Hf", "Si", "Si", "Si", "Hf", "Hf", "Hf", "Si", "Si", "Si", "Sn", "Sn", "Sn", "Sn", "Sn", "Sn", "Sn", "Sn", "Sn", "Sn", "Sn", "Sn", "Sn", "Sn", "Sn", "Sn", "Sn", "Sn", "Sn", "Sn", "Sn", "Sn", "Sn", "Sn", "Sn", "Sn", "Sn", "Sn", "Sn", "Sn", "Sn", "Sn", "Sn", "Sn", "Sn", "Sn", "Sn", "Sn", "Sn", "Sn", "Sn", "Sn", "Sn", "Sn", "Sn", "Sn", "Sn", "Sn", "Sn", "Sn", "Sn", "Sn", "Sn", "Sn", "Sn", "Sn", "Sn", "Sn", "Sn", "Sn", "Sn", "Sn", "Sn", "Sn"], "positions_angstrom": [[0.129, -6.635, 5.5], [9.757, -12.806, 5.5], [1.94, -12.806, 5.5], [-2.4, -6.134, 6.208], [7.229, -12.305, 6.208], [5.417, -6.134, 6.208], [3.246, -4.64, 6.098], [6.87, -16.982, 6.098], [5.058, -10.811, 6.098], [-0.644, -8.987, 6.578], [-2.455, -2.816, 6.578], [7.173, -8.987, 6.578], [2.41, -10.435, 6.808], [0.598, -4.265, 6.808], [4.222, -16.606, 6.808], [-3.293, -8.578, 6.83], [6.336, -14.749, 6.83], [4.524, -8.578, 6.83], [0.514, -0.835, 7.178], [4.138, -13.176, 7.178], [2.326, -7.006, 7.178], [-0.227, -6.695, 7.841], [9.402, -12.865, 7.841], [1.585, -12.865, 7.841], [0.206, -10.888, 8.232], [-1.606, -4.717, 8.232], [8.023, -10.888, 8.232], [3.603, -4.425, 8.848], [-4.214, -4.425, 8.848], [5.415, -10.596, 8.848], [1.386, -2.893, 8.978], [5.009, -15.235, 8.978], [3.197, -9.064, 8.978], [-2.412, -7.248, 9.264], [7.216, -13.418, 9.264], [5.404, -7.248, 9.264], [0.618, -8.589, 9.564], [-1.2, -2.432, 9.556], [2.432, -14.773, 9.553], [-5.02, -6.83, 9.821], [4.608, -13.002, 9.819], [2.809, -6.821, 9.825], [2.419, -11.444, 9.965], [0.611, -5.271, 9.963], [10.231, -11.448, 9.961], [-0.181, -11.105, 10.603], [-1.988, -4.972, 10.613], [7.642, -11.124, 10.617], [-1.585, -9.141, 11.002], [8.036, -15.349, 10.98], [6.238, -9.152, 10.962], [1.823, -2.674, 11.626], [5.432, -15.013, 11.653], [3.638, -8.858, 11.633], [1.472, -7.254, 11.856], [-0.377, -1.143, 11.878], [3.246, -13.459, 11.861], [3.596, -5.457, 12.006], [-4.233, -5.501, 11.983], [5.403, -11.666, 11.977], [-1.14, -6.857, 12.386], [8.468, -13.065, 12.296], [0.636, -13.016, 12.304], [2.806, -11.247, 12.734], [1.022, -5.05, 12.71], [4.634, -17.431, 12.678], [0.623, -9.654, 12.716], [-1.212, -3.578, 12.741], [8.411, -9.709, 12.76], [-1.969, -9.374, 13.367], [7.584, -15.609, 13.324], [5.804, -9.368, 13.275], [-3.528, -11.461, 15.296], [4.335, -7.335, 14.162], [2.606, -9.304, 15.196], [4.236, -15.112, 15.185], [3.898, -11.87, 15.298], [9.092, -11.727, 15.094], [9.09, -14.606, 15.303], [-1.668, -5.447, 15.148], [0.631, -3.045, 15.226], [0.404, -7.453, 15.111], [-0.21, -11.118, 15.128], [6.466, -10.409, 15.699], [1.547, -13.768, 15.082], [6.309, -13.361, 14.278], [6.255, -17.346, 15.162], [7.896, -19.71, 14.183], [0.662, -2.1, 18.081], [0.61, -5.146, 18.491], [0.442, -8.201, 18.032], [6.419, -8.146, 18.028], [0.451, -11.228, 18.169], [6.342, -11.389, 18.512], [6.265, -14.424, 18.4], [6.23, -17.594, 18.213], [-2.435, -8.721, 18.359], [3.493, -5.634, 18.163], [3.411, -8.7, 18.161], [3.372, -14.907, 18.154], [3.4, -11.823, 18.314], [9.276, -11.772, 18.256], [9.162, -14.879, 18.29], [-2.265, -5.584, 18.083], [-2.428, -9.523, 21.222], [3.506, -6.438, 21.222], [3.435, -9.523, 21.222], [3.293, -15.694, 21.222], [3.364, -12.609, 21.222], [9.226, -12.609, 21.222], [9.155, -15.694, 21.222], [-2.356, -6.438, 21.222], [0.628, -4.124, 21.222], [0.557, -7.209, 21.222], [0.486, -10.295, 21.222], [6.348, -10.295, 21.222], [0.415, -13.38, 21.222], [6.277, -13.38, 21.222], [6.206, -16.466, 21.222], [6.135, -19.551, 21.222], [0.682, -1.81, 24.155], [0.61, -4.895, 24.155], [0.539, -7.981, 24.155], [6.402, -7.981, 24.155], [0.468, -11.066, 24.155], [6.331, -11.066, 24.155], [6.26, -14.151, 24.155], [6.188, -17.237, 24.155], [-2.41, -8.752, 24.155], [3.524, -5.667, 24.155], [3.453, -8.752, 24.155], [3.31, -14.923, 24.155], [3.382, -11.837, 24.155], [9.244, -11.837, 24.155], [9.173, -14.923, 24.155], [-2.339, -5.667, 24.155]]}, "work_of_adhesion_is_capped": "The calculated work to part is larger than the metal's own work of cohesion, so the work of adhesion is the latter. The work to part is the interface's, and a margin of under about 0.1 J/m² doesn't settle which would break first.", "notes_on_the_results": {"warnings": ["The first layer's atoms have moved sideways against one another by 1.1 Å in rms, so that layer has turned or rearranged under the rest of the film, and the results are for that structure. In PET-MAD this placing takes 1.33 J/m² to part, against a median of 1.29 for all 16.", "The first layer has been pulled out of shape. For 3 of its 16 Sn, the nearest atom of the film's other layers is 4.26 to 4.39 Å away, against 3.03 Å as it was laid. Parting the film just behind that layer wasn't calculated.", "Relaxed from where they part, the two sides would give 1.67 J/m². The work to part is less, since a side lies lower when it's relaxed as it was first made."]}, "run_times": ["search of a film's placings with PET-MAD (136 atoms): 152 s on 16 vCPUs (AMD EPYC).", "r²SCAN+rVV10 relaxation of a slab, 6 runs (64 to 136 atoms): 51 to 2,240 s each on 16 vCPUs (AMD EPYC, Intel Xeon)."]}